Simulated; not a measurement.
{"formula": "La3Pt4Ga4", "space_group": "Immm", "property": "surface energy and work function", "of": {"face": "(0 0 1)", "terminations": ["La, with 2 Ga at 0.72 Å beneath it as cut", "LaPt2, with La at 1.80 Å beneath it as cut"]}, "method": {"name": "r²SCAN on a slab", "program": "dft", "known_error": "In our r²SCAN tests, work functions were 0.2 eV too low on average and up to 0.7 (37 faces of 16 crystals), and five elements' mean surface energies within 21% of measurement; compounds' are untested."}, "notes": ["The surface stress is rough: in our test on one face of a metal, it went from 0.8 to 1.9 N/m with the mesh and the thickness.", "The cut breaks 16.0 La–Pt (3.12 to 3.18 Å), 6.4 Pt–Ga (2.63 Å) and 3.2 La–La (3.61 Å) bonds per nm², for the two new faces together.", "The slab's two sides differ, so its energy and stress are their means, and any pair of numbers is in the order of the terminations.", "The slab is bare and stoichiometric. A learned potential (PET-OMat) chose its cut and starting positions, from which r²SCAN relaxed it, with its middle held. A reconstruction may have been missed, and no other thickness was tried.", "The values leave out spin–orbit coupling."], "structure": {"cell": {"a": 4.233, "b": 7.364, "c": 14.448}, "sites": [["La", "2a", 0, 0, 0], ["La", "4j", 0.5, 0, 0.3752], ["Pt", "4h", 0, 0.2082, 0.5], ["Pt", "4i", 0, 0, 0.2157], ["Ga", "8l", 0, 0.3065, 0.3251]], "relaxed_in": "r²SCAN", "starting_structure": "a guess, made by putting other elements into another crystal's structure, and relaxing or resizing it with learned potentials", "slab": {"atoms": 22, "thickness_A": 14.4, "surface_cell": {"a": 4.23, "b": 7.36, "gamma": 90.0}}}, "values": {"mean_surface_energy_J_per_m2": 1.18, "work_function_eV": [2.89, 3.55], "mean_tensile_surface_stress_averaged_over_directions_N_per_m": 1.1, "outer_atoms_move_out_from_slab_middle_A": [{"La": -0.11}, {"La": -0.16, "Pt": -0.16}]}, "ground_state": {"method": "r²SCAN", "program": "dft", "energy_above_hull_meV_per_atom": 0, "magnetic_order": "none"}, "notes_on_the_results": {"notes": ["Another cut of this face gives 1.2 J/m²."]}, "run_times": {"this_property": ["The learned potential PET-OMat, first guess at the structure, which DFT may not use (11 atoms): 9 s on 4 vCPUs (Intel Xeon).", "The learned potential PET-OMat, screening and relaxations of candidate slabs, 3 runs (at most 112 atoms): from 36 s (1 face) to 4.0 min (13 faces) on 16 vCPUs (Intel Xeon), summing to 5.2 min.", "r²SCAN relaxation in a fixed cell, 4 runs (cell with vacuum): from 33 s (22 atoms, 45 k-points, 5 steps) to 1.8 min (55 atoms, 15 k-points, 7 steps) on 16 vCPUs (Intel Xeon), summing to 4.3 min.", "r²SCAN single point, 8 runs: from 41 s (22 atoms, 468 k-points) to 3.4 min (22 atoms, 104 k-points, cell with vacuum) on 16 vCPUs, summing to 11 min.", "Together these used 5.5 vCPU-hours.", "These runs were for 4 cuts of its faces together."]}}